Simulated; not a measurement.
{"formula": "Na5WO4N", "space_group": "Cmc2_1", "property": "surface energy and band edges", "of": {"face": "(1 1 0)", "termination": "half a plane of Na, with N at 0.35 Å, O at 1.52 Å, half a plane of Na at 1.68 Å and NaWO at 1.83 Å beneath it as cut"}, "method": {"name": "r²SCAN on a slab, with HSE06 for the band edges that are marked so", "program": "dft", "known_error": "In our tests on ten faces, ionisation energies were on average 0.4 eV off in HSE06 and 0.8 in r²SCAN, and up to 1.1 and 1.7 too low (MgO), and seven faces' affinities 0.3 and 0.4 eV off on average, and up to 0.9 and 1.2; the surface energy is untested."}, "notes": ["The band edges are the crystal's own, and leave out the face's states in the gap.", "The cut isn't flat, but goes round some atoms.", "The cut breaks 13.3 Na–O (2.27 to 2.52 Å) and 10.0 Na–N (2.38 to 2.95 Å) bonds per nm², for the two new faces together.", "The slab is bare and stoichiometric. A learned potential (PET-OMat) chose its cut and starting positions, from which r²SCAN relaxed it, with its middle held. A reconstruction may have been missed.", "The values leave out spin–orbit coupling.", "The remaining notes are on the crystal's structure and ground state.", "In a wide-gap oxide of Ti, V, Nb, Ta, Mo or W, the gap in r²SCAN is typically 0 to 15% below the measured edge of absorption, by our tests."], "caution": "Some of these results are doubtful; see the notes after them.", "structure": {"cell": {"a": 9.808, "b": 5.758, "c": 10.557}, "sites": [["Na", "4a", 0, 0.0878, 0], ["Na", "8b", 0.1848, 0.1511, 0.2308], ["Na", "8b", 0.1919, 0.4816, 0.4799], ["W", "4a", 0, 0.2906, 0.7156], ["O", "8b", 0.1354, 0.2221, 0.8459], ["O", "8b", 0.1366, 0.1691, 0.6012], ["N", "4a", 0, 0.4057, 0.1859]], "relaxed_in": "r²SCAN", "starting_structure": "a calculated one from the Materials Project", "slab": {"atoms": 110, "thickness_A": 24.8, "surface_cell": {"a": 5.69, "b": 10.56, "gamma": 90.0}}}, "values": {"surface_energy_J_per_m2": 0.71, "ionisation_energy_eV": 4.19, "electron_affinity_eV": 0.47, "ionisation_energy_hse06_eV": 4.83, "electron_affinity_hse06_eV": 0.16, "gap_at_face_eV": 2.73, "filled_surface_states_above_valence_top_eV": 0.33, "empty_surface_states_below_conduction_bottom_eV": 0.66, "tensile_surface_stress_averaged_over_directions_N_per_m": 0.1, "outer_atoms_move_out_from_slab_middle_A": {"Na": -0.01}}, "ground_state": {"method": "r²SCAN", "program": "dft", "energy_above_hull_meV_per_atom": 0, "magnetic_order": "none"}, "notes_on_the_results": {"notes": ["Those differ slightly, which adds to the error of any difference between the runs, and can by itself fail a check.", "The lowest of the face's empty states lies only 1.13 eV under the vacuum level, and so may reach well outside the face.", "Another cut of this face gives 0.77 J/m²."]}, "run_times": {"this_property": ["The learned potential PET-OMat, first guess at the structure, which DFT may not use (22 atoms): 8 s on 4 vCPUs (Intel Xeon).", "The learned potential PET-OMat, screening and relaxations of candidate slabs, 4 runs (at most 128 atoms): from 99 s (1 face) to 9.1 min (13 faces) on 16 vCPUs, summing to 16 min.", "r²SCAN relaxation in a fixed cell, 6 runs (6 k-points, cell with vacuum): from 34 s (66 atoms, 6 steps) to 74 s (110 atoms, 5 steps) on 16 vCPUs, summing to 5.0 min.", "r²SCAN single point, 15 runs: from 16 s (66 atoms, 6 k-points, cell with vacuum) to 8.6 min (110 atoms, 50 k-points, cell with vacuum) on 16 vCPUs, summing to 27 min.", "r²SCAN single point, 4 runs (22 atoms): from 10 s to 22 s (both of those: 48 k-points) on 4 vCPUs (AMD EPYC), summing to 67 s.", "r²SCAN single point with band energies, 3 runs (110 atoms, 8 k-points, bands at 18 k-points, cell with vacuum): 1.8 to 2.0 min each on 16 vCPUs (AMD EPYC), summing to 5.6 min.", "r²SCAN single point with band energies, 2 runs (22 atoms, bands at 1 k-point): 9 s (24 k-points) and 12 s (32 k-points) on 4 vCPUs (AMD EPYC).", "HSE06 single point with band energies (22 atoms, 24 k-points, bands at 2 k-points): 25 s on 16 vCPUs (AMD EPYC).", "HSE06 single point, 3 runs (66 atoms, 6 k-points, cell with vacuum): 1.8 to 2.1 min each on 16 vCPUs (AMD EPYC), summing to 5.9 min.", "r²SCAN single point, 2 runs (44 atoms, cell with vacuum): 55 s (16 k-points) and 3.6 min (100 k-points) on 16 vCPUs (AMD EPYC).", "Together these used 17 vCPU-hours.", "These runs were for 6 cuts of its faces together."]}}